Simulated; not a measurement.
{"formula": "Cs2KGaF6", "space_group": "Fm-3m", "property": "spin–orbit splittings at the band edges", "method": {"name": "r²SCAN with spin–orbit coupling", "program": "dft", "known_error": "In our tests on 11 semiconductors with no atom heavier than tellurium, r²SCAN's split-off energies were typically 5% under the measured ones (in Carrier and Wei, arXiv:cond-mat/0403409), while its gaps are usually too narrow, and its spin splittings have had only one test against measurement (Sakano et al., arXiv:1205.3005)."}, "notes": ["The bands, and so the gap, were made self-consistent with spin–orbit coupling, with no atom moved.", "The crystal has an inversion, which with time reversal keeps every level twofold, so no band's spins are split.", "The remaining notes are on the crystal's structure and ground state.", "The gap of a halide in r²SCAN is typically 25 to 35% too narrow, by our tests."], "values": {"r²SCAN_gap_without_the_coupling_eV": 7.36, "r²SCAN_gap_with_the_coupling_eV": 7.35, "valence_top_at": "Γ", "conduction_bottom_at": "Γ", "valence_spin_splitting_meV": 0, "valence_spin_splitting_coefficient_α_eV_Å": 0, "conduction_spin_splitting_meV": 0, "conduction_spin_splitting_coefficient_α_eV_Å": 0}, "structure": {"cell": {"a": 8.977}, "sites": [["Cs", "8c", 0.25, 0.25, 0.25], ["K", "4a", 0, 0, 0], ["Ga", "4b", 0.5, 0.5, 0.5], ["F", "24e", 0.2877, 0, 0]], "relaxed_in": "r²SCAN", "starting_structure": "a calculated one from the Materials Project"}, "ground_state": {"method": "r²SCAN", "program": "dft", "energy_above_hull_meV_per_atom": 0, "magnetic_order": "none"}, "notes_on_the_results": {"notes": ["Without the coupling, the valence edge at Γ is a threefold level. With it, the second pair of levels there lies under 1 meV lower than the first, and the third 32 meV lower. The closest fit to one threefold level has a split-off energy of 32 meV. That doesn't count as a value, since without the coupling another level lies only 250 meV beyond it, and may be among those pairs.", "Without the coupling, the conduction edge isn't a threefold level that lies clear of the other bands, so it gets no split-off energy."]}, "run_times": {"this_property": ["r²SCAN+SOC single point with band energies (10 atoms, 4×4×4 k-mesh, with a search for the band edges over many further k-points): 7 s on 16 vCPUs (AMD EPYC)."]}}